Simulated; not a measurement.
{"formula": "WSe2", "space_group": "R3m", "property": "doping limits", "method": {"name": "r²SCAN+rVV10 supercells of the charged native defects, at one k-point, corrected for their size, and set against HSE06's band edges", "program": "VASP 6.6.1, with our DFT code for the band edges and the permittivity, and pydefect 0.10.1 for the correction", "known_error": "Where two crystals' limits differed by 0.75 eV or more, the one with the lower value had reached the higher measured carrier density in 26 of 26 p-type pairs, mostly against three oxides, and 36 of 47 n-type ones, and in wide gaps the limits can be too hopeful by 0.7 eV or more."}, "notes": ["The limits are from vacancies of W and Se; interstitial W and Se; the antisites Se on W and W on Se. Net charges are in brackets, with any spin. With its electrons paired, each is taken at its usual charges, or, if it has none, at growing charges of both signs, up to one that is too great for it, and beyond 4 only as far as its ions' full charges lead. Unpaired electrons are tried where one of those states has a level for them. A listed state needn't be the defect's stable one anywhere in the gap, and at a high charge may include carriers that the host traps beside it. The supercell has 48 atoms, and its images lie 10.1 Å apart. There, at one mean-value k-point, away from Γ, VASP relaxed 71 defect structures with PBEsol, and then, with r²SCAN+rVV10, each defect's best at each charge that it held. A relaxation stops, often at its first step in the second functional, once it is predicted to gain under 4 meV more in the first or 8 meV in the second, and that gain is counted. One that runs out of steps may have up to 50 meV left. The size correction (after Kumagai and Oba) uses a static permittivity of 6.3 to 14.6 by axis.", "A limit is the Fermi level at which the first of these native defects costs nothing, and says nothing of whether a dopant dissolves or is shallow.", "The remaining notes are on the crystal's structure and ground state.", "The gap in r²SCAN+rVV10 is typically 20 to 30% too narrow, by our tests.", "With spin–orbit coupling a gap in r²SCAN+rVV10 is usually too narrow, so it needn't be nearer the real one than the gap without."], "values": {"host_band_gap_eV": 1.54, "p_type_limit_above_valence_band_eV": -1.63, "n_type_limit_below_conduction_band_eV": -0.86, "growth_for_these_limits": "the best for each doping"}, "structure": {"cell": {"a": 3.302, "c": 19.741}, "sites": [["W", "3a", 0, 0, 0], ["Se", "3a", 0, 0, 0.2491], ["Se", "3a", 0, 0, 0.4177]], "relaxed_in": "r²SCAN+rVV10", "starting_structure": "a calculated one from the Alexandria database"}, "ground_state": {"method": "r²SCAN+rVV10", "program": "our DFT code", "energy_above_hull_meV_per_atom": 0, "magnetic_order": "none"}, "notes_on_the_results": {"notes": ["Aligned by the mean electrostatic potential, HSE06's valence-band top lies 0.18 eV below r²SCAN+rVV10's, and its conduction-band bottom 0.20 eV above r²SCAN+rVV10's, whose gap is 1.16 eV with the supercell's settings. These values leave out spin–orbit coupling, which narrows the ground state's gap by 0.15 eV. The chemical potentials are bounded by the crystal's competing phases, calculated in our DFT code with r²SCAN+rVV10 at 0 K. Any lower form of its own formula is ignored.", "p-type limit: −1.63 eV, counted from the valence-band top into the gap, and so inside the band. Only with the Fermi level there would interstitial W (4+, spin 1) and Se on W (4+) cost nothing. This is in the growth that favours p-type doping most, with chemical potentials, counted from the elements at 0 K, of −1.32 eV for W and −0.26 eV for Se.", "In that growth, with the Fermi level at the valence-band top, the formation energies, in the order in which the donors would pin it, are 6.54 eV for interstitial W (4+, spin 1), 6.54 eV for Se on W (4+), 5.35 eV for Se on W (3+, spin 1/2), 5.67 eV for interstitial W (3+, spin 3/2), 4.35 eV for Se on W (2+, spin 1), 5.60 eV for interstitial W (2+), 6.33 eV for W on Se (2+), 3.65 eV for Se on W (+, spin 1/2), 5.99 eV for interstitial W (+, spin 1/2) and 6.49 eV for W on Se (+, spin 1/2). Where a defect costs more at a greater charge, by these energies it never takes that charge with the Fermi level in the gap. Interstitial W (4+, spin 1) has 6 Se at 2.48 to 2.60 Å.", "n-type limit: −0.86 eV, counted from the conduction-band bottom into the gap, and so inside the band. Only with the Fermi level there would the Se vacancy (2−) and the W vacancy (5−, spin 1/2) cost nothing. This is in the growth that favours n-type doping most, with chemical potentials, counted from the elements at 0 K, of −0.02 eV for W and −0.91 eV for Se.", "In that growth, with the Fermi level at the conduction-band bottom, the formation energies, in the order in which the acceptors would pin it, are 1.72 eV for the Se vacancy (2−), 4.30 eV for the W vacancy (5−, spin 1/2), 3.64 eV for the W vacancy (4−), 3.41 eV for the W vacancy (3−, spin 1/2), 5.84 eV for Se on W (4−), 6.40 eV for W on Se (4−), 4.88 eV for Se on W (3−, spin 1/2), 1.71 eV for the Se vacancy (−, spin 1/2), 5.99 eV for W on Se (3−, spin 1/2), 4.56 eV for Se on W (2−), 4.83 eV for W on Se (2−, spin 1), 5.21 eV for interstitial Se (2−), 4.68 eV for W on Se (−, spin 1/2), 4.84 eV for Se on W (−, spin 1/2) and 5.38 eV for interstitial Se (−, spin 1/2). Where a defect costs more at a greater charge, by these energies it never takes that charge with the Fermi level in the gap. Around the Se vacancy (2−), its 3 nearest W (at first 2.53 Å away) move by up to 0.1 Å outwards and 0.1 Å inwards.", "The Se vacancy (2+), the Se vacancy (+), interstitial W (5+), W on Se (4+) and W on Se (3+) are left out, since each doesn't hold that charge here, and takes electrons from the valence band or from distant atoms. Se on W (6−) and Se on W (5−) are left out, since each doesn't hold that charge here, and gives electrons to the conduction band or to distant atoms. Whether a defect holds a charge was tested only in PBEsol or r²SCAN, so a state that is left out might be held with the Fermi level between r²SCAN's band edge and HSE06's. Both limits lie beyond r²SCAN's own band edges, so such a state could pin the Fermi level sooner. A hole or an electron in a wide orbital that is made of a band's own states is taken to move with that band's edge from r²SCAN to HSE06. The formation energies above include that change, which is 0.18 eV for Se on W (2+, spin 1), 0.36 eV for Se on W (4+), 0.55 eV for Se on W (3+, spin 1/2), 0.41 eV for Se on W (4−), 0.20 eV for W on Se (2−, spin 1), 0.41 eV for W on Se (4−) and 0.61 eV for W on Se (3−, spin 1/2). Far inside a band, a charge state that wasn't calculated can form first. So may one that the defect doesn't hold at the band's edge. Such a limit can therefore be too hopeful, by up to about 1 eV."]}, "run_times": {"this_property": ["Our DFT code, r²SCAN single point, 2 runs (3 atoms): 5 s (196 k-points) and 8 s (722 k-points) on 4 vCPUs (AMD EPYC).", "Our DFT code, r²SCAN single point with band energies, 4 runs (3 atoms): from 5 s (196 k-points, bands at 26 k-points) to 8 s (196 k-points, bands at 112 k-points) on 4 vCPUs (AMD EPYC), summing to 24 s.", "Our DFT code, HSE06 single point with band energies (3 atoms, 256 k-points, bands at 4 k-points): 21 s on 16 vCPUs (AMD EPYC).", "Our DFT code, r²SCAN DFPT Γ-point phonons, permittivity and Born charges with their ground state (3 atoms, 256 k-points, further k-points of its own for the field's response): 15 s on 4 vCPUs (AMD EPYC).", "pydefect, finite-size charge corrections, 106 runs: 2 to 4 s each on 4 vCPUs, summing to 4.1 min.", "Its runs, timed or not, include those on the perfect crystal, and any on an element, but not those behind its hull of competing phases."]}}